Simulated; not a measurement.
{"material": "amorphous Ni₄₈Co₂₉B₁₂Fe₁₁", "nominal_atomic_percent": {"B": 12.0, "Co": 29.0, "Fe": 11.0, "Ni": 48.0}, "how_its_cells_were_made": "The learned potential PET-OMat-S 1.0 cooled 4 melts of about 100 atoms (starting temperature 2800 to 2900 K) at 78 to 80 K/ps, with its pressure corrected to DFT's, to 45% of their starting temperature, and then to 300 K in a few ps. VASP, in r²SCAN at one k-point, with collinear spin from a ferromagnetic start, then relaxed each glass's atoms and volume at 0 K. So fast a quench leaves more disorder than a real glass has, and the composition may really crystallise or unmix.", "cell": "Number 1 of 4. One cell's values scatter about the glass's.", "atoms_in_the_cell": {"B": 12, "Co": 28, "Fe": 11, "Ni": 47}, "structure": {"method": "A learned potential's quench, relaxed in r²SCAN by VASP.", "cubic_cell_side_angstrom": 10.039, "positions_angstrom": {"B": [[6.45, 0.06, 9.96], [0.02, 0.44, 9.69], [8.83, 8.52, 1.55], [7.52, 6.54, 4.74], [1.18, 3.87, 8.75], [0.08, 3.52, 2.24], [2.65, 1.05, 5.3], [5.53, 1.54, 2.93], [0.78, 2.78, 7.27], [7.04, 3.66, 5.77], [2.3, 5.59, 0.78], [3.32, 7.1, 8.12]], "Co": [[6.21, 9.71, 2.21], [7.33, 2.5, 10.01], [6.44, 1.71, 6.16], [9.26, 3.71, 8.72], [8.28, 1.98, 4.5], [8.12, 8.41, 4.97], [9.11, 7.83, 7.2], [0.65, 1.34, 5.71], [2.37, 3.17, 5.84], [4.92, 3.46, 6.44], [2.06, 5.64, 8.8], [10.01, 1.7, 3.05], [3.82, 1.34, 7.03], [2.32, 9.48, 6.41], [1.5, 10.02, 3.76], [7.39, 4.79, 9.6], [0.09, 7.93, 3.16], [2.09, 9.77, 9.99], [5.83, 7.96, 4.46], [5.31, 7.63, 8.64], [1.96, 4.19, 2.52], [0.47, 4.63, 0.57], [7.56, 6.9, 8.76], [6.57, 0.29, 4.37], [4.46, 1.68, 4.69], [2.81, 3.63, 0.31], [5.42, 1.56, 0.83], [3.56, 1.42, 9.49]], "Fe": [[2.18, 6.53, 2.68], [8.37, 0.29, 6.29], [8.6, 6.34, 0.95], [0.31, 3.61, 4.49], [6.26, 5.57, 3.01], [8.21, 5.39, 6.9], [1.49, 6.99, 6.64], [3.93, 9.38, 4.45], [4.29, 5.35, 9.45], [3.92, 4.19, 4.31], [4.74, 7.8, 2.29]], "Ni": [[8.25, 4.11, 1.87], [3.68, 9.25, 8.26], [4.06, 2.92, 2.34], [6.68, 7.39, 6.63], [3.81, 0.57, 2.42], [9.35, 8.53, 9.59], [8.14, 4.63, 4.44], [3.49, 5.42, 6.7], [0.65, 4.75, 6.85], [6.19, 3.24, 3.93], [7.56, 7.54, 2.81], [8.67, 1.37, 8.44], [4.05, 6.49, 4.21], [5.95, 5.41, 5.37], [5.94, 6.33, 0.75], [2.13, 7.84, 4.56], [2.25, 2.19, 3.72], [5.8, 1.07, 8.42], [4.09, 7.69, 6.33], [0.24, 8.93, 5.44], [8.96, 2.95, 6.45], [8.24, 0.32, 0.69], [5.94, 3.91, 1.32], [8.6, 9.84, 3.18], [5.13, 3.27, 9.1], [9.61, 2.29, 0.71], [1.88, 1.71, 1.42], [7.02, 8.31, 0.52], [9.97, 5.52, 2.9], [5.56, 9.58, 6.48], [0.35, 9.91, 7.73], [9.65, 6.47, 5.11], [9.79, 6.13, 8.75], [2.98, 3.4, 8.02], [3.28, 7.34, 0.2], [0.84, 7.14, 0.84], [2.46, 8.73, 2.07], [4.04, 5.34, 1.89], [5.84, 5.38, 7.77], [7.03, 3.28, 7.76], [7.32, 9.25, 8.25], [1.87, 5.4, 4.8], [4.61, 9.35, 0.39], [1.22, 1.86, 8.95], [1.49, 8.01, 8.64], [0.36, 9.8, 1.56], [7.42, 1.87, 2.31]]}}, "density": {"method": "The volume that VASP's r²SCAN gave after the learned potential's quench.", "known_error": "Against 31 measured amorphous metals it was 3% high on average, and its root-mean-square error in a change was 9%.", "g_per_cm3": 8.46}}